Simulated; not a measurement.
{"formula": "CsVOCl4", "space_group": "C2", "property": "spin–orbit splittings at the band edges", "method": {"name": "r²SCAN with spin–orbit coupling", "program": "dft", "known_error": "In our tests on 11 semiconductors with no atom heavier than tellurium, r²SCAN's split-off energies were typically 5% under the measured ones (in Carrier and Wei, arXiv:cond-mat/0403409), while its gaps are usually too narrow, and its spin splittings have had only one test against measurement (Sakano et al., arXiv:1205.3005)."}, "notes": ["The bands, and so the gap, were made self-consistent with spin–orbit coupling, with no atom moved.", "Coordinates of k are in the reciprocal axes of the conventional cell.", "The remaining notes are on the crystal's structure and ground state.", "The gap of a halide in r²SCAN+rVV10 is typically 25 to 35% too narrow, by our tests."], "structure": {"cell": {"a": 10.985, "b": 5.092, "c": 6.947, "beta": 109.75}, "sites": [["Cs", "2a", 0, 0, 0], ["V", "2b", 0, 0.406, 0.5], ["O", "2b", 0, 0.0984, 0.5], ["Cl", "4c", 0.1478, 0.5106, 0.3545], ["Cl", "4c", 0.154, 0.5054, 0.8073]], "relaxed_in": "r²SCAN+rVV10", "starting_structure": "a calculated one from the Alexandria database"}, "values": {"r²SCAN_gap_without_the_coupling_eV": 1.46, "r²SCAN_gap_with_the_coupling_eV": 1.46, "valence_top_at": "near k = (0.83, 0, 0)", "conduction_bottom_at": "zone-boundary point k = (1, 0, 0)", "valence_spin_splitting_meV": 1, "conduction_spin_splitting_meV": 0, "conduction_spin_splitting_coefficient_α_eV_Å": "under 0.05"}, "ground_state": {"method": "r²SCAN+rVV10", "program": "dft", "energy_above_hull_meV_per_atom": 0, "magnetic_order": "none"}, "notes_on_the_results": {"notes": ["Without the coupling, neither edge is a threefold level that lies clear of the other bands, so no split-off energy is given.", "Spins at the valence edge: the band's two branches lie within 1 meV of each other. The edge lies 0.101 Å⁻¹ from the zone-boundary point k = (1, 0, 0), where time reversal makes them meet, and 3.8 meV higher than the band there. That is more than the splitting, so the edge has been moved by something else, and no linear coefficient describes it.", "Spins at the conduction edge: the band's two branches lie within 1 meV of each other. Near the zone-boundary point k = (1, 0, 0) they have no splitting that is linear in k, or one with a coefficient under 0.05 eV Å. The fit gives about 0.010, which is too small to be resolved here."]}, "run_times": {"this_property": ["r²SCAN single point, 2 runs (7 atoms): 13 s (60 k-points) and 23 s (240 k-points) on 4 vCPUs (AMD EPYC).", "r²SCAN single point with band energies, 2 runs (7 atoms, 60 k-points): 14 s (bands at 20 k-points) and 22 s (bands at 86 k-points) on 4 vCPUs (AMD EPYC).", "r²SCAN+SOC single point with band energies (7 atoms, 60 k-points, with a search for the band edges over many further k-points): 17 s on 16 vCPUs (AMD EPYC).", "Together these used 9.3 vCPU-minutes."]}}